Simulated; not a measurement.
{"property": "adsorption energy", "adsorbate": "tBuOH", "adsorbate_name": "tert-butanol", "adsorbate_formula": "C4H10O", "surface": "bare monoclinic ZrO₂(-111)", "series": ["Adsorption of water and the alcohols, ROH, on bare monoclinic ZrO₂(-111), changing the group R", "Adsorption of tBuOH on bare oxides, changing the oxide"], "definition": "The energy of the slab with one adsorbate, less those of the relaxed clean slab and the free adsorbate, so that a negative one means binding. It has no zero-point, thermal or spin–orbit term.", "method": "Plane-wave PAW DFT, with a dipole correction and Gaussian smearing of 0.01 eV, extrapolated to none. r²SCAN+rVV10 relaxed the slabs at a cutoff of 570 eV with the Γ point. rev-vdW-DF2, RPBE-D3, HSE06-D3 and ωB97M-V are self-consistent single points on those structures, at 510 eV (570 for ωB97M-V). D3 is the dftd3 library's, with zero damping for RPBE and Becke–Johnson damping for HSE06. The free adsorbate is in a box, at Γ, relaxed from a conformer that the learned potential OrbMol chose. The DFT code's cutoffs are the middle of a smooth edge, and its single points have its search for lower electronic states. The slab's runs have no spin, and that with the adsorbate was tested for a magnetic state.", "slab": "The slab was cut from the bulk crystal, with 3 trilayers, of which the lowest is held. Its back is bare and relaxed. Its cell has 72 O and 36 Zr, and one adsorbate on one side, which is 0.75 per nm².", "search": "The learned potential PET-MAD with D3 and another learned potential proposed poses from 240 starts and 48 further moves. DFT took a few steps in 11 trials, and went on to relax 4. The search was for the whole molecule, and didn't look for its reactions, whose products may lie much lower. Starts were put in contact, so a barrier may lie between the gas and a structure here.", "known_errors": "Against 25 measured energies of small molecules on bare MgO, TiO₂ and ZnO, r²SCAN+rVV10 passed our check. It missed them by 0.12 eV on average (20% of their mean), always binding too strongly, and changes between like cases by 0.08 eV (23%). The other methods' errors in the energies were 9% in rev-vdW-DF2, 17% in RPBE-D3, 24% in HSE06-D3 and 19% in ωB97M-V. In 76 adsorptions of molecules on silicon and, less often, its oxide and nitride, mostly weak ones, the mean differences from our values corrected to CCSD(T) were 8% (0.05 eV) for r²SCAN+rVV10, 10% for rev-vdW-DF2, 12% for ωB97M-V, 15% for RPBE-D3 and 17% for HSE06-D3. In 70 random cases, two searches that were at least as thorough as this one differed by over 0.05 eV in five (by up to 1.2 eV, or about 50%), and in a sixth only one of them found a minimum with the molecule whole. So a lower structure is missed in a few per cent or more. In 25 cases, 1.3 to 2 times the area moved the energy by 0.02 eV on average (1%), and 0.19 at most. In 27 cases on nine crystalline faces, a slab half as thick again moved it by 0.01 eV on average (1%) and 0.08 at most, but on rutile TiO₂(110) the thickness moved it by up to 0.3 eV (12%).", "adsorption_energy_eV": {"r²SCAN+rVV10": -1.59, "rev-vdW-DF2": -1.4, "RPBE-D3": -1.28, "HSE06-D3": -1.64, "ωB97M-V": -1.64}, "agreement": "The 5 functionals agree on the sign. They span 0.36 eV, or 23% of r²SCAN+rVV10's value.", "lower_product_from_another_start": {"about": "So in r²SCAN+rVV10 the whole adsorbate is at best metastable. The barrier to this wasn't calculated and may be high, and other products may lie lower.", "binding": "It is split into C4H9O (bonded to the surface's Zr) and H (bonded to the surface's O). Within the adsorbate 1 O–H bond opened. Within the slab 1 Zr–O bond opened.", "energy_from_the_same_zero_eV": {"r²SCAN+rVV10": -1.61, "rev-vdW-DF2": -1.43, "RPBE-D3": -1.39, "HSE06-D3": -1.77, "ωB97M-V": -1.67}}, "log10_of_the_desorption_rate_per_s": {"about": "Only an estimate, which takes the binding energy for the barrier. Its prefactor of 1e16 per second is assumed, and could be off by two or three powers of ten. Each 0.1 eV of error in the energy is about another, and r²SCAN+rVV10 mostly binds too strongly, so the true rate is probably higher, and may lie outside the range. A reaction may come first.", "150 °C": {"r²SCAN+rVV10": -3, "range_over_the_functionals": [-4, 1]}, "300 °C": {"r²SCAN+rVV10": 2, "range_over_the_functionals": [2, 5]}}, "in_r²SCAN+rVV10": {"geometry": {"about": "A bond here is a distance within 0.4 Å of the sum of two covalent radii, or 0.3 Å with H.", "binding": "Its O is bonded to 1 Zr of the surface. It donates 1 hydrogen bond.", "bonds_to_the_surface": {"adsorbate O (which had bonds to 1 C and 1 H) to surface Zr (which had bonds to 6 O)": {"ang": [2.24], "bond_index_ICOBI": [0.39]}}, "hydrogen_bonds_ang": [{"adsorbate O–H···O": 1.54}], "height_of_its_lowest_O_over_the_outermost_O_ang": 0.71, "its_most_changed_bonds_free_and_adsorbed_ang": {"O–H": [[0.962, 1.032]], "C–O": [[1.438, 1.453]]}, "angles_free_and_adsorbed_deg": {"at its bonded O": [[107.7], [111.8]]}, "largest_move_in_the_slab_but_for_H_ang": {"O": 0.42}, "shortest_distance_to_its_periodic_images_ang": 7.96}, "parts_of_the_energy_eV": {"straining_the_slab": 0.45, "straining_the_adsorbate": 0.16, "joining_the_two_in_those_shapes": -2.2}, "rVV10's_term_within_the_whole_eV": -0.4, "bader_charges_e": {"net_on_the_adsorbate's_atoms": 0.0, "at_its_closest_bonds_before_and_after": {"adsorbate O (which had bonds to 1 C and 1 H)": [-1.11, -1.23], "surface Zr (which had bonds to 6 O)": [2.65, 2.68]}}, "dipole_of_the_free_adsorbate_debye": 1.57, "shift_of_the_vacuum_level_on_adsorption_eV": -0.57, "structure": {"about": "In Å, from the slab's nearest atom, with z along the outward normal.", "cell_ang": [[11.97, 0.0, 0.0], [-4.981, 11.115, 0.0], [0.0, 0.0, 30.0]], "adsorbate": ["C 2.87 1.24 2.26", "C 1.73 2.23 2.06", "C 2.21 3.67 2.23", "C 0.56 1.93 2.99", "O 1.23 2.13 0.70", "H 3.19 1.23 3.30", "H 3.73 1.52 1.65", "H 2.54 0.23 1.99", "H 3.06 3.86 1.58", "H 1.41 4.38 1.99", "H 2.53 3.84 3.26", "H -0.25 2.63 2.81", "H 0.20 0.91 2.81", "H 0.87 2.01 4.03", "H 0.73 1.24 0.55"], "nearest_atoms_of_the_slab": ["O 0.00 0.00 0.00", "Zr 1.64 2.93 -1.35", "O -0.40 2.36 -1.35", "O 3.65 2.53 -0.67", "O 2.91 -1.07 -0.46", "Zr -1.62 0.74 -0.98", "O 2.06 0.93 -1.96", "Zr 1.05 -1.00 -1.47", "Zr 4.13 0.48 -1.19", "Zr 4.74 4.44 -0.95", "O 0.49 4.71 -1.02", "O 3.59 6.35 -0.46", "O 0.62 7.26 -0.01", "O 6.28 3.58 -0.02", "O -0.71 -0.22 -2.49", "O 6.17 1.04 -1.14", "O 2.81 4.52 -2.13", "O -2.73 2.63 -0.44"]}}, "orbital_levels_from_the_vacuum_eV": {"about": "A thin slab's edges differ from a thick crystal's, and may be those of either face. An empty level within 1.2 eV of the vacuum is left out.", "r²SCAN+rVV10": {"clean_slab_over_the_whole_zone": {"highest_filled": -6.85, "lowest_empty": -2.74}, "free_adsorbate": {"highest_filled": -6.47}, "with_the_adsorbate_on_the_mesh": {"highest_filled": -6.31, "lowest_empty": -2.13, "shares_of_those_on_the_adsorbate": [0.0, 0.0]}}, "HSE06": {"clean_slab_over_the_whole_zone": {"highest_filled": -7.54, "lowest_empty": -2.34}, "free_adsorbate": {"highest_filled": -7.39}, "with_the_adsorbate_on_the_mesh": {"highest_filled": -7.0, "lowest_empty": -1.74, "shares_of_those_on_the_adsorbate": [0.0, 0.0]}}}, "runs_below": "They are those on the slab with its adsorbate, and any that ran out of memory. The references' had like inputs, and are left out with their warnings. The first steps were stopped after six on purpose, which the DFT code can call a failure.", "run_times": ["relaxations with a learned potential, and not DFT (123 atoms): 27 s on one shared H100.", "search for poses with the learned potential PET-MAD-S 1.6.0 and D3 (123 atoms): 1,805 s on 16 vCPUs (AMD EPYC).", "r²SCAN+rVV10 first steps from several poses in the DFT code, 4 runs (123 atoms): 146 to 870 s each on 8 vCPUs (AMD EPYC, Intel Xeon).", "r²SCAN+rVV10 relaxation, 4 runs (123 atoms): 231 to 780 s each on 8 vCPUs (Intel Xeon).", "r²SCAN+rVV10 single point, 3 runs (123 atoms): 203 to 477 s each on 8 vCPUs (AMD EPYC, Intel Xeon).", "rev-vdW-DF2 and RPBE single points, 2 runs (123 atoms): 123 to 164 s each on 8 vCPUs (Intel Xeon).", "HSE06 single point, 2 runs (123 atoms): 682 to 1,218 s each on 8 vCPUs (Intel Xeon).", "run in the DFT code that needed more memory, 2 runs: 774 to 1,239 s each on 8 vCPUs (Intel Xeon).", "ωB97M-V single point, 2 runs (123 atoms): 1,055 to 1,379 s each on 16 vCPUs (AMD EPYC)."]}